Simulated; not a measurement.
{"formula": "YScO3", "space_group": "Imma", "property": "core-level binding energy in X-ray photoemission", "of": {"line": "Sc 2p3/2"}, "method": {"name": "HSE06 without the valence electrons' spin–orbit coupling, with a core electron taken out of one atom in a supercell of 80 atoms, and the valence electrons relaxed (ΔSCF)", "program": "dft", "known_error": "In our tests without moments, this calculation in HSE06 missed 25 measured lines of B to Ti by 0.45 eV on average, mostly on the low side."}, "notes": ["The hole leaves the supercell charged. The DFT code adds 0.48 eV for its periodic images, with the electrons' permittivity of 4.2 to 4.5 that it gives in r²SCAN.", "Counted from the valence band's top, an energy tells as much of that top as of the atom's charge, and a spectrum that is counted from the Fermi level would lie higher.", "The energies are the calculation's own, with no measured line to set their scale. In the supercell, the DFT code's search for a lower state of the electrons was off. Satellites, vibrations and surfaces are left out.", "The remaining notes are on the crystal's structure and ground state.", "The gap in r²SCAN is typically 20 to 30% too narrow, by our tests."], "caution": "The crystal's structure or ground state is in some doubt; see the notes after the results.", "values": {"binding_energy_from_the_valence_band_top_eV": 397.78, "counted_from": "the valence band's top"}, "structure": {"cell": {"a": 5.605, "b": 8.101, "c": 5.509}, "sites": [["Y", "4e", 0, 0.25, 0.4657], ["Sc", "4a", 0, 0, 0], ["O", "4e", 0, 0.25, 0.8648], ["O", "8g", 0.25, 0.0775, 0.25]], "relaxed_in": "r²SCAN", "starting_structure": "a calculated one from the Alexandria database"}, "ground_state": {"method": "r²SCAN", "program": "dft", "energy_above_hull_meV_per_atom": 83, "magnetic_order": "none"}, "notes_on_the_results": {"notes": ["The same calculation in plain r²SCAN gives 400.74 eV. Part of that difference is the core's own, and alike in all of the element's crystals.", "The remaining notes are on the crystal's structure and ground state.", "Another structure of this formula, one from the Materials Project in space group Pnma, lies 67 meV per atom below the crystal."]}, "run_times": {"this_property": ["HSE06 single point (10 atoms, 72 k-points): 13 s on 16 vCPUs (AMD EPYC).", "r²SCAN DFPT permittivity and Born charges with their ground state (10 atoms, 72 k-points, further k-points of its own for the field's response): 16 s on 16 vCPUs (Intel Xeon).", "pydefect, image-charge correction: 1 s on 4 vCPUs (Intel Xeon).", "HSE06 ΔSCF core-level binding energy from a ground state and a spin-polarised core-hole run (80 atoms, 9 k-points): 13 min on 32 vCPUs (AMD EPYC).", "r²SCAN single point (10 atoms, 72 k-points): 6 s on 4 vCPUs (Intel Xeon).", "r²SCAN ΔSCF core-level binding energy from a ground state and a spin-polarised core-hole run (80 atoms, 9 k-points): 56 s on 16 vCPUs (AMD EPYC).", "Together these used 7.5 vCPU-hours."]}}